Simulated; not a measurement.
{"material": "amorphous Ti₀.₆Sc₀.₄O₁.₈ on 4H-SiC", "family": "amorphous insulators on GaN and silicon carbide", "design": {"channel": "4H-SiC", "host": "Ti", "guest": "Sc", "share": 0.4, "nitrogen": 0}, "what": "one periodic stack of amorphous Ti₀.₆Sc₀.₄O₁.₈ and 4H-SiC(0001), with two interfaces", "formula": "Sc14Ti21C120H24O75Si120", "method": "Quenched from the melt with the learned potential PET-MAD, and partly relaxed in r²SCAN with the channel's inner planes held. The barriers use this stack's line-up, HSE06 edges for the channel, and dielectric-dependent PBE0 edges for the vibrating glass. The channel is two mirrored halves, whose backs are capped with hydrogen and face each other across a gap.", "check_against_measurements": {"summary": "Barriers for holes were compared with 18 photoemission values from three groups, mostly of simple oxides on GaN. A change of insulator within one group's values was 0.63 eV off, against 1.03 eV for predicting no change, but among the metal oxides alone it was hardly better than predicting no change. Barriers for electrons failed the same check (1.6 eV off, no better than no change), and oxynitrides, the interface's own dipole and the other properties are unchecked.", "properties": {"barrier for holes": {"bar": "missed, with an error in a change of 0.63 eV, where 0.5 was allowed and predicting no change gives 1.03", "least_change_taken_as_resolved": "0.65 eV"}}, "failed": {"barrier for electrons": "an error in a change of 1.63 eV, against a bar of 0.50 and 1.60 for predicting no change"}}, "known_limit": "Against 12 measured cases on GaN and SiC, ten of this method's conduction edges were within about 0.8 eV, as often high as low. MgO's was about 3 eV too low, and that of an oxide of Al and Ti 1.5 eV too high. So a change in the barrier for electrons between insulators was no better than predicting none.", "caveats": ["By our own rule, a cell is partly crystallised if its cations' strongest Bragg peak is over half a perfect crystal's. Glassy ones have 0.15 to 0.4 of it, and some lie between.", "The hybrid's gaps of these glasses can miss those of real films by about 2 eV either way. Silica's is 9.9 eV against a measured 8.9 (Afanas'ev and Stesmans, 2000), and MgO's barriers on GaN are 2.3 eV for holes and 0.1 for electrons, against a measured 1.2 and 2.8 (Supardan and colleagues, 2019)."], "quench_ps": 13.8, "partly_crystallised": false, "strongest_bragg_peak_of_the_cations": 0.295, "barriers_ev": {"electrons": -0.287, "holes": 2.098}, "r2scan_gap_at_one_k_point_ev": 1.859, "largest_force_left_ev_angstrom": 0.267, "structure_from_learned_potential": {"lattice_angstrom": [[9.228, 5.328, 0.0], [-9.228, 5.328, 0.0], [0.0, 0.0, 43.564]], "sites_fractional": [["Si", 0.0003, 0.5008, 0.6298], ["Si", 0.1602, 0.8319, 0.6292], ["Si", 0.9997, 0.0013, 0.6283], ["Si", 0.1654, 0.3343, 0.6276], ["Si", 0.3295, 0.6686, 0.6301], ["Si", 0.3343, 0.1709, 0.6292], ["Si", 0.5007, 0.5024, 0.6287], ["Si", 0.6644, 0.8328, 0.6299], ["Si", 0.4981, 0.0, 0.63], ["Si", 0.6661, 0.3331, 0.6287], ["Si", 0.8325, 0.6697, 0.6284], ["Si", 0.832, 0.1703, 0.6295], ["C", 0.1643, 0.667, 0.615], ["C", 0.3313, 0.0008, 0.616], ["C", 0.1671, 0.1679, 0.6144], ["C", 0.3333, 0.5033, 0.6148], ["C", 0.4978, 0.8339, 0.6154], ["C", 0.5008, 0.3354, 0.6143], ["C", 0.6657, 0.6683, 0.6144], ["C", 0.8316, 0.0019, 0.6158], ["C", 0.664, 0.1657, 0.6146], ["C", 0.8335, 0.5011, 0.6155], ["C", 0.9977, 0.8346, 0.6134], ["C", 0.9988, 0.3347, 0.6144], ["Si", 0.1661, 0.6664, 0.5715], ["Si", 0.3331, 0.0002, 0.5718], ["Si", 0.1669, 0.1666, 0.5711], ["Si", 0.3336, 0.5011, 0.5714], ["Si", 0.4995, 0.8334, 0.5717], ["Si", 0.5002, 0.3337, 0.5712], ["Si", 0.6664, 0.667, 0.5712], ["Si", 0.8327, 0.0002, 0.5718], ["Si", 0.666, 0.1661, 0.5713], ["Si", 0.8336, 0.5002, 0.5716], ["Si", 0.9995, 0.8335, 0.5709], ["Si", 0.9995, 0.3337, 0.5712], ["C", 0.1667, 0.5, 0.5569], ["C", 0.3333, 0.8333, 0.5569], ["C", 0.1667, 1.0, 0.5569], ["C", 0.3333, 0.3333, 0.5569], ["C", 0.5, 0.6667, 0.5569], ["C", 0.5, 0.1667, 0.5569], ["C", 0.6667, 0.5, 0.5569], ["C", 0.8333, 0.8333, 0.5569], ["C", 0.6667, 1.0, 0.5569], ["C", 0.8333, 0.3333, 0.5569], ["C", 0.0, 0.6667, 0.5569], ["C", 0.0, 0.1667, 0.5569], ["Si", 0.1667, 0.5, 0.5135], ["Si", 0.3333, 0.8333, 0.5135], ["Si", 0.1667, 1.0, 0.5135], ["Si", 0.3333, 0.3333, 0.5135], ["Si", 0.5, 0.6667, 0.5135], ["Si", 0.5, 0.1667, 0.5135], ["Si", 0.6667, 0.5, 0.5135], ["Si", 0.8333, 0.8333, 0.5135], ["Si", 0.6667, 1.0, 0.5135], ["Si", 0.8333, 0.3333, 0.5135], ["Si", 0.0, 0.6667, 0.5135], ["Si", 0.0, 0.1667, 0.5135], ["C", 0.1667, 0.6667, 0.499], ["C", 0.3333, 0.0, 0.499], ["C", 0.1667, 0.1667, 0.499], ["C", 0.3333, 0.5, 0.499], ["C", 0.5, 0.8333, 0.499], ["C", 0.5, 0.3333, 0.499], ["C", 0.6667, 0.6667, 0.499], ["C", 0.8333, 0.0, 0.499], ["C", 0.6667, 0.1667, 0.499], ["C", 0.8333, 0.5, 0.499], ["C", 0.0, 0.8333, 0.499], ["C", 0.0, 0.3333, 0.499], ["Si", 0.1667, 0.6667, 0.4556], ["Si", 0.3333, 0.0, 0.4556], ["Si", 0.1667, 0.1667, 0.4556], ["Si", 0.3333, 0.5, 0.4556], ["Si", 0.5, 0.8333, 0.4556], ["Si", 0.5, 0.3333, 0.4556], ["Si", 0.6667, 0.6667, 0.4556], ["Si", 0.8333, 0.0, 0.4556], ["Si", 0.6667, 0.1667, 0.4556], ["Si", 0.8333, 0.5, 0.4556], ["Si", 0.0, 0.8333, 0.4556], ["Si", 0.0, 0.3333, 0.4556], ["C", 1.0, 0.5, 0.4413], ["C", 0.1667, 0.8333, 0.4413], ["C", 0.0, 0.0, 0.4413], ["C", 0.1667, 0.3333, 0.4413], ["C", 0.3333, 0.6667, 0.4413], ["C", 0.3333, 0.1667, 0.4413], ["C", 0.5, 0.5, 0.4413], ["C", 0.6667, 0.8333, 0.4413], ["C", 0.5, 1.0, 0.4413], ["C", 0.6667, 0.3333, 0.4413], ["C", 0.8333, 0.6667, 0.4413], ["C", 0.8333, 0.1667, 0.4413], ["Si", 1.0, 0.5, 0.3979], ["Si", 0.1667, 0.8333, 0.3979], ["Si", 0.0, 0.0, 0.3979], ["Si", 0.1667, 0.3333, 0.3979], ["Si", 0.3333, 0.6667, 0.3979], ["Si", 0.3333, 0.1667, 0.3979], ["Si", 0.5, 0.5, 0.3979], ["Si", 0.6667, 0.8333, 0.3979], ["Si", 0.5, 1.0, 0.3979], ["Si", 0.6667, 0.3333, 0.3979], ["Si", 0.8333, 0.6667, 0.3979], ["Si", 0.8333, 0.1667, 0.3979], ["C", 0.1667, 0.6667, 0.3834], ["C", 0.3333, 0.0, 0.3834], ["C", 0.1667, 0.1667, 0.3834], ["C", 0.3333, 0.5, 0.3834], ["C", 0.5, 0.8333, 0.3834], ["C", 0.5, 0.3333, 0.3834], ["C", 0.6667, 0.6667, 0.3834], ["C", 0.8333, 0.0, 0.3834], ["C", 0.6667, 0.1667, 0.3834], ["C", 0.8333, 0.5, 0.3834], ["C", 0.0, 0.8333, 0.3834], ["C", 0.0, 0.3333, 0.3834], ["H", 0.1667, 0.6667, 0.3588], ["H", 0.3333, 0.0, 0.3588], ["H", 0.1667, 0.1667, 0.3588], ["H", 0.3333, 0.5, 0.3588], ["H", 0.5, 0.8333, 0.3588], ["H", 0.5, 0.3333, 0.3588], ["H", 0.6667, 0.6667, 0.3588], ["H", 0.8333, 0.0, 0.3588], ["H", 0.6667, 0.1667, 0.3588], ["H", 0.8333, 0.5, 0.3588], ["H", 0.0, 0.8333, 0.3588], ["H", 0.0, 0.3333, 0.3588], ["Si", 0.0029, 0.5035, 0.0], ["Si", 0.1702, 0.8353, 0.0004], ["Si", 0.0052, 0.0025, 0.0012], ["Si", 0.1688, 0.3382, 0.9995], ["Si", 0.3377, 0.6695, 0.0005], ["Si", 0.3367, 0.1695, 0.9991], ["Si", 0.5028, 0.5031, 0.9991], ["Si", 0.6713, 0.8381, 0.9997], ["Si", 0.508, 0.0055, 0.9992], ["Si", 0.6704, 0.336, 0.9993], ["Si", 0.838, 0.671, 0.9991], ["Si", 0.839, 0.174, 0.001], ["C", 0.17, 0.6688, 0.0145], ["C", 0.3384, 0.003, 0.0135], ["C", 0.1707, 0.1712, 0.0139], ["C", 0.3359, 0.5023, 0.0145], ["C", 0.5039, 0.837, 0.0142], ["C", 0.5034, 0.3358, 0.0136], ["C", 0.6707, 0.6704, 0.0136], ["C", 0.8378, 0.0049, 0.0144], ["C", 0.6708, 0.1707, 0.0146], ["C", 0.8356, 0.5033, 0.014], ["C", 0.0035, 0.8355, 0.0149], ["C", 0.0037, 0.3381, 0.015], ["Si", 0.1671, 0.6667, 0.0578], ["Si", 0.3344, 0.0007, 0.0574], ["Si", 0.1676, 0.1678, 0.0576], ["Si", 0.3336, 0.5003, 0.0577], ["Si", 0.5006, 0.8339, 0.0576], ["Si", 0.5006, 0.3337, 0.0573], ["Si", 0.6673, 0.6672, 0.0573], ["Si", 0.8339, 0.0008, 0.0578], ["Si", 0.6672, 0.1674, 0.0578], ["Si", 0.8334, 0.5005, 0.0575], ["Si", 0.0002, 0.8333, 0.0579], ["Si", 0.0007, 0.3342, 0.058], ["C", 0.1667, 0.5, 0.0721], ["C", 0.3333, 0.8333, 0.0721], ["C", 0.1667, 1.0, 0.0721], ["C", 0.3333, 0.3333, 0.0721], ["C", 0.5, 0.6667, 0.0721], ["C", 0.5, 0.1667, 0.0721], ["C", 0.6667, 0.5, 0.0721], ["C", 0.8333, 0.8333, 0.0721], ["C", 0.6667, 1.0, 0.0721], ["C", 0.8333, 0.3333, 0.0721], ["C", 0.0, 0.6667, 0.0721], ["C", 0.0, 0.1667, 0.0721], ["Si", 0.1667, 0.5, 0.1156], ["Si", 0.3333, 0.8333, 0.1156], ["Si", 0.1667, 1.0, 0.1156], ["Si", 0.3333, 0.3333, 0.1156], ["Si", 0.5, 0.6667, 0.1156], ["Si", 0.5, 0.1667, 0.1156], ["Si", 0.6667, 0.5, 0.1156], ["Si", 0.8333, 0.8333, 0.1156], ["Si", 0.6667, 1.0, 0.1156], ["Si", 0.8333, 0.3333, 0.1156], ["Si", 0.0, 0.6667, 0.1156], ["Si", 0.0, 0.1667, 0.1156], ["C", 0.1667, 0.6667, 0.1301], ["C", 0.3333, 0.0, 0.1301], ["C", 0.1667, 0.1667, 0.1301], ["C", 0.3333, 0.5, 0.1301], ["C", 0.5, 0.8333, 0.1301], ["C", 0.5, 0.3333, 0.1301], ["C", 0.6667, 0.6667, 0.1301], ["C", 0.8333, 0.0, 0.1301], ["C", 0.6667, 0.1667, 0.1301], ["C", 0.8333, 0.5, 0.1301], ["C", 0.0, 0.8333, 0.1301], ["C", 0.0, 0.3333, 0.1301], ["Si", 0.1667, 0.6667, 0.1734], ["Si", 0.3333, 0.0, 0.1734], ["Si", 0.1667, 0.1667, 0.1734], ["Si", 0.3333, 0.5, 0.1734], ["Si", 0.5, 0.8333, 0.1734], ["Si", 0.5, 0.3333, 0.1734], ["Si", 0.6667, 0.6667, 0.1734], ["Si", 0.8333, 0.0, 0.1734], ["Si", 0.6667, 0.1667, 0.1734], ["Si", 0.8333, 0.5, 0.1734], ["Si", 0.0, 0.8333, 0.1734], ["Si", 0.0, 0.3333, 0.1734], ["C", 1.0, 0.5, 0.1877], ["C", 0.1667, 0.8333, 0.1877], ["C", 0.0, 0.0, 0.1877], ["C", 0.1667, 0.3333, 0.1877], ["C", 0.3333, 0.6667, 0.1877], ["C", 0.3333, 0.1667, 0.1877], ["C", 0.5, 0.5, 0.1877], ["C", 0.6667, 0.8333, 0.1877], ["C", 0.5, 1.0, 0.1877], ["C", 0.6667, 0.3333, 0.1877], ["C", 0.8333, 0.6667, 0.1877], ["C", 0.8333, 0.1667, 0.1877], ["Si", 1.0, 0.5, 0.2312], ["Si", 0.1667, 0.8333, 0.2312], ["Si", 0.0, 0.0, 0.2312], ["Si", 0.1667, 0.3333, 0.2312], ["Si", 0.3333, 0.6667, 0.2312], ["Si", 0.3333, 0.1667, 0.2312], ["Si", 0.5, 0.5, 0.2312], ["Si", 0.6667, 0.8333, 0.2312], ["Si", 0.5, 1.0, 0.2312], ["Si", 0.6667, 0.3333, 0.2312], ["Si", 0.8333, 0.6667, 0.2312], ["Si", 0.8333, 0.1667, 0.2312], ["C", 0.1667, 0.6667, 0.2457], ["C", 0.3333, 0.0, 0.2457], ["C", 0.1667, 0.1667, 0.2457], ["C", 0.3333, 0.5, 0.2457], ["C", 0.5, 0.8333, 0.2457], ["C", 0.5, 0.3333, 0.2457], ["C", 0.6667, 0.6667, 0.2457], ["C", 0.8333, 0.0, 0.2457], ["C", 0.6667, 0.1667, 0.2457], ["C", 0.8333, 0.5, 0.2457], ["C", 0.0, 0.8333, 0.2457], ["C", 0.0, 0.3333, 0.2457], ["H", 0.1667, 0.6667, 0.2702], ["H", 0.3333, 0.0, 0.2702], ["H", 0.1667, 0.1667, 0.2702], ["H", 0.3333, 0.5, 0.2702], ["H", 0.5, 0.8333, 0.2702], ["H", 0.5, 0.3333, 0.2702], ["H", 0.6667, 0.6667, 0.2702], ["H", 0.8333, 0.0, 0.2702], ["H", 0.6667, 0.1667, 0.2702], ["H", 0.8333, 0.5, 0.2702], ["H", 0.0, 0.8333, 0.2702], ["H", 0.0, 0.3333, 0.2702], ["Ti", 0.0012, 0.2548, 0.7657], ["Ti", 0.185, 0.6871, 0.9344], ["O", 0.0202, 0.7359, 0.8548], ["O", 0.3315, 0.822, 0.9151], ["O", 0.4946, 0.5028, 0.9624], ["O", 0.2773, 0.9939, 0.831], ["O", 0.171, 0.5098, 0.9162], ["O", 0.3204, 0.6762, 0.668], ["O", 0.0031, 0.994, 0.9636], ["O", 0.5457, 0.9308, 0.7368], ["O", 0.28, 0.1567, 0.7777], ["Sc", 0.0141, 0.8492, 0.9329], ["O", 0.0259, 0.677, 0.9153], ["Ti", 0.6058, 0.4848, 0.8132], ["O", 0.8727, 0.1219, 0.8478], ["O", 0.5543, 0.0121, 0.7973], ["Sc", 0.4608, 0.671, 0.8601], ["O", 0.522, 0.1786, 0.9104], ["O", 0.556, 0.7002, 0.7267], ["O", 0.8463, 0.7931, 0.7182], ["O", 0.1615, 0.3464, 0.9619], ["O", 0.7108, 0.8629, 0.7823], ["Ti", 0.8067, 0.6598, 0.8576], ["O", 0.0349, 0.8102, 0.7722], ["O", 0.4902, 0.4027, 0.7229], ["O", 0.6901, 0.0163, 0.911], ["O", 0.6113, 0.2968, 0.774], ["Sc", 0.5036, 0.8217, 0.6937], ["O", 0.8327, 0.3316, 0.9163], ["O", 0.3424, 0.6754, 0.9625], ["Sc", 0.5007, 0.1666, 0.6935], ["O", 0.5325, 0.0178, 0.9616], ["O", 0.2076, 0.3975, 0.7605], ["O", 0.9282, 0.5038, 0.7677], ["O", 0.9971, 0.2064, 0.9073], ["O", 0.8327, 0.1924, 0.6669], ["O", 0.2234, 0.2226, 0.7214], ["O", 0.3398, 0.3197, 0.9075], ["O", 0.4816, 0.6668, 0.9046], ["Ti", 0.3193, 0.3486, 0.6904], ["Sc", 0.0775, 0.3, 0.8543], ["O", 0.8324, 0.6826, 0.6659], ["O", 0.3106, 0.7438, 0.8539], ["Ti", 0.8374, 0.3283, 0.6937], ["O", 0.1334, 0.8207, 0.666], ["Sc", 0.3586, 0.8587, 0.8133], ["O", 0.3048, 0.4976, 0.7093], ["O", 0.6506, 0.822, 0.6673], ["O", 0.4235, 0.0938, 0.7356], ["O", 0.1672, 0.6483, 0.7296], ["Sc", 0.0988, 0.9534, 0.8606], ["Ti", 0.3183, 0.1774, 0.8208], ["O", 0.4949, 0.3066, 0.8329], ["Ti", 0.0958, 0.6761, 0.7678], ["Ti", 0.1112, 0.629, 0.8488], ["O", 0.0229, 0.4521, 0.8614], ["Sc", 0.7449, 0.0309, 0.8094], ["O", 0.1637, 0.8267, 0.963], ["O", 0.9759, 0.0799, 0.767], ["O", 0.7817, 0.4984, 0.7143], ["O", 0.6276, 0.8821, 0.8499], ["Ti", 0.2415, 0.9919, 0.7528], ["O", 0.8498, 0.1867, 0.9629], ["O", 0.002, 0.4918, 0.6682], ["Sc", 0.3538, 0.4857, 0.9315], ["O", 0.9899, 0.3542, 0.7196], ["Ti", 0.0139, 0.3479, 0.9319], ["O", 0.8781, 0.8707, 0.85], ["Ti", 0.662, 0.1762, 0.9316], ["O", 0.7802, 0.5251, 0.8282], ["O", 0.0038, 0.9956, 0.6659], ["O", 0.3326, 0.1634, 0.9617], ["O", 0.4961, 0.9984, 0.6686], ["O", 0.2874, 0.4794, 0.8416], ["Sc", 0.6677, 0.6057, 0.701], ["O", 0.6879, 0.213, 0.7198], ["O", 0.1351, 0.9374, 0.7191], ["O", 0.0048, 0.5046, 0.9622], ["O", 0.8788, 0.9031, 0.9064], ["O", 0.6099, 0.6145, 0.8409], ["Ti", 0.2699, 0.4925, 0.8002], ["O", 0.6789, 0.3321, 0.9615], ["Ti", 0.9995, 0.8517, 0.6884], ["Ti", 0.1565, 0.5235, 0.7007], ["O", 0.0651, 0.3274, 0.8062], ["O", 0.4139, 0.4367, 0.7919], ["O", 0.2881, 0.866, 0.7708], ["O", 0.6776, 0.8547, 0.9622], ["O", 0.1714, 0.3355, 0.6649], ["Ti", 0.345, 0.3332, 0.7526], ["O", 0.4066, 0.6938, 0.792], ["O", 0.5019, 0.4982, 0.6665], ["O", 0.1522, 0.6338, 0.8058], ["O", 0.8494, 0.6751, 0.9614], ["O", 0.7139, 0.598, 0.7728], ["Ti", 0.7923, 0.9645, 0.8727], ["O", 0.1805, 0.0025, 0.9038], ["O", 0.6677, 0.3223, 0.6664], ["O", 0.3498, 0.1926, 0.6672], ["Sc", 0.8561, 0.021, 0.9384], ["Ti", 0.7522, 0.4665, 0.7548], ["Ti", 0.606, 0.1297, 0.76], ["O", 0.1697, 0.1622, 0.8445], ["Sc", 0.5116, 0.8356, 0.9319], ["O", 0.7584, 0.578, 0.8937], ["Ti", 0.344, 0.1662, 0.9199], ["Sc", 0.8734, 0.8443, 0.7616], ["O", 0.7976, 0.1825, 0.7735], ["Ti", 0.5431, 0.7887, 0.7603], ["Sc", 0.8255, 0.5143, 0.9304]]}, "structure_after_r2scan": {"lattice_angstrom": [[9.228, 5.328, 0.0], [-9.228, 5.328, 0.0], [0.0, 0.0, 43.564]], "sites_fractional": [["Si", 0.001, 0.4987, 0.6288], ["Si", 0.1614, 0.8306, 0.6299], ["Si", 0.9995, 0.9978, 0.6293], ["Si", 0.1667, 0.3323, 0.6278], ["Si", 0.3313, 0.6654, 0.6297], ["Si", 0.3356, 0.1676, 0.6291], ["Si", 0.5008, 0.4992, 0.6289], ["Si", 0.6667, 0.8323, 0.6292], ["Si", 0.499, 0.9981, 0.6302], ["Si", 0.6661, 0.3304, 0.6287], ["Si", 0.833, 0.6663, 0.6281], ["Si", 0.8321, 0.1673, 0.6289], ["C", 0.1661, 0.6664, 0.6152], ["C", 0.3318, 0.9979, 0.6161], ["C", 0.1669, 0.1649, 0.6151], ["C", 0.3341, 0.5005, 0.6147], ["C", 0.4987, 0.8321, 0.6154], ["C", 0.5011, 0.3334, 0.6143], ["C", 0.6661, 0.6658, 0.6146], ["C", 0.8337, 0.0004, 0.6155], ["C", 0.6641, 0.1636, 0.6145], ["C", 0.8335, 0.4986, 0.6151], ["C", 0.9986, 0.8324, 0.6139], ["C", 0.0001, 0.3324, 0.6143], ["Si", 0.1665, 0.6666, 0.5716], ["Si", 0.333, 0.9994, 0.5719], ["Si", 0.1666, 0.166, 0.5714], ["Si", 0.3337, 0.5005, 0.5714], ["Si", 0.4995, 0.8332, 0.5717], ["Si", 0.5003, 0.3333, 0.5712], ["Si", 0.6663, 0.6664, 0.5713], ["Si", 0.8334, 0.0001, 0.5717], ["Si", 0.6657, 0.1656, 0.5713], ["Si", 0.8333, 0.4996, 0.5714], ["Si", 0.9998, 0.8332, 0.5711], ["Si", 0.9999, 0.3331, 0.5711], ["C", 0.1667, 0.5, 0.5569], ["C", 0.3333, 0.8333, 0.5569], ["C", 0.1667, 1.0, 0.5569], ["C", 0.3333, 0.3333, 0.5569], ["C", 0.5, 0.6667, 0.5569], ["C", 0.5, 0.1667, 0.5569], ["C", 0.6667, 0.5, 0.5569], ["C", 0.8333, 0.8333, 0.5569], ["C", 0.6667, 1.0, 0.5569], ["C", 0.8333, 0.3333, 0.5569], ["C", 0.0, 0.6667, 0.5569], ["C", 0.0, 0.1667, 0.5569], ["Si", 0.1667, 0.5, 0.5135], ["Si", 0.3333, 0.8333, 0.5135], ["Si", 0.1667, 1.0, 0.5135], ["Si", 0.3333, 0.3333, 0.5135], ["Si", 0.5, 0.6667, 0.5135], ["Si", 0.5, 0.1667, 0.5135], ["Si", 0.6667, 0.5, 0.5135], ["Si", 0.8333, 0.8333, 0.5135], ["Si", 0.6667, 1.0, 0.5135], ["Si", 0.8333, 0.3333, 0.5135], ["Si", 0.0, 0.6667, 0.5135], ["Si", 0.0, 0.1667, 0.5135], ["C", 0.1667, 0.6667, 0.499], ["C", 0.3333, 0.0, 0.499], ["C", 0.1667, 0.1667, 0.499], ["C", 0.3333, 0.5, 0.499], ["C", 0.5, 0.8333, 0.499], ["C", 0.5, 0.3333, 0.499], ["C", 0.6667, 0.6667, 0.499], ["C", 0.8333, 0.0, 0.499], ["C", 0.6667, 0.1667, 0.499], ["C", 0.8333, 0.5, 0.499], ["C", 0.0, 0.8333, 0.499], ["C", 0.0, 0.3333, 0.499], ["Si", 0.1667, 0.6667, 0.4556], ["Si", 0.3333, 0.0, 0.4556], ["Si", 0.1667, 0.1667, 0.4556], ["Si", 0.3333, 0.5, 0.4556], ["Si", 0.5, 0.8333, 0.4556], ["Si", 0.5, 0.3333, 0.4556], ["Si", 0.6667, 0.6667, 0.4556], ["Si", 0.8333, 0.0, 0.4556], ["Si", 0.6667, 0.1667, 0.4556], ["Si", 0.8333, 0.5, 0.4556], ["Si", 0.0, 0.8333, 0.4556], ["Si", 0.0, 0.3333, 0.4556], ["C", 1.0, 0.5, 0.4413], ["C", 0.1667, 0.8333, 0.4413], ["C", 0.0, 0.0, 0.4413], ["C", 0.1667, 0.3333, 0.4413], ["C", 0.3333, 0.6667, 0.4413], ["C", 0.3333, 0.1667, 0.4413], ["C", 0.5, 0.5, 0.4413], ["C", 0.6667, 0.8333, 0.4413], ["C", 0.5, 1.0, 0.4413], ["C", 0.6667, 0.3333, 0.4413], ["C", 0.8333, 0.6667, 0.4413], ["C", 0.8333, 0.1667, 0.4413], ["Si", 1.0, 0.5, 0.3979], ["Si", 0.1667, 0.8333, 0.3979], ["Si", 0.0, 0.0, 0.3979], ["Si", 0.1667, 0.3333, 0.3979], ["Si", 0.3333, 0.6667, 0.3979], ["Si", 0.3333, 0.1667, 0.3979], ["Si", 0.5, 0.5, 0.3979], ["Si", 0.6667, 0.8333, 0.3979], ["Si", 0.5, 1.0, 0.3979], ["Si", 0.6667, 0.3333, 0.3979], ["Si", 0.8333, 0.6667, 0.3979], ["Si", 0.8333, 0.1667, 0.3979], ["C", 0.1667, 0.6667, 0.3834], ["C", 0.3333, 0.0, 0.3834], ["C", 0.1667, 0.1667, 0.3834], ["C", 0.3333, 0.5, 0.3834], ["C", 0.5, 0.8333, 0.3834], ["C", 0.5, 0.3333, 0.3834], ["C", 0.6667, 0.6667, 0.3834], ["C", 0.8333, 0.0, 0.3834], ["C", 0.6667, 0.1667, 0.3834], ["C", 0.8333, 0.5, 0.3834], ["C", 0.0, 0.8333, 0.3834], ["C", 0.0, 0.3333, 0.3834], ["H", 0.1667, 0.6667, 0.3588], ["H", 0.3333, 0.0, 0.3588], ["H", 0.1667, 0.1667, 0.3588], ["H", 0.3333, 0.5, 0.3588], ["H", 0.5, 0.8333, 0.3588], ["H", 0.5, 0.3333, 0.3588], ["H", 0.6667, 0.6667, 0.3588], ["H", 0.8333, 0.0, 0.3588], ["H", 0.6667, 0.1667, 0.3588], ["H", 0.8333, 0.5, 0.3588], ["H", 0.0, 0.8333, 0.3588], ["H", 0.0, 0.3333, 0.3588], ["Si", 0.9989, 0.5012, 0.0001], ["Si", 0.1671, 0.8328, 0.0008], ["Si", 0.9991, 0.0014, 0.0012], ["Si", 0.1649, 0.3364, 0.9997], ["Si", 0.3338, 0.668, 0.0], ["Si", 0.3319, 0.1677, 0.9992], ["Si", 0.4981, 0.4997, 0.9989], ["Si", 0.6657, 0.8353, 0.9994], ["Si", 0.5025, 0.003, 0.9993], ["Si", 0.6661, 0.3331, 0.9998], ["Si", 0.8329, 0.6677, 0.9998], ["Si", 0.835, 0.1704, 0.0011], ["C", 0.1668, 0.6664, 0.0145], ["C", 0.3342, 0.0016, 0.0135], ["C", 0.1665, 0.1693, 0.0139], ["C", 0.3329, 0.5013, 0.0142], ["C", 0.4994, 0.8348, 0.014], ["C", 0.4995, 0.3334, 0.0136], ["C", 0.666, 0.6678, 0.0133], ["C", 0.8324, 0.0015, 0.0146], ["C", 0.6672, 0.168, 0.0145], ["C", 0.8323, 0.5008, 0.0142], ["C", 0.0004, 0.8343, 0.0146], ["C", 1.0, 0.336, 0.0149], ["Si", 0.1667, 0.6662, 0.0578], ["Si", 0.3338, 0.0004, 0.0574], ["Si", 0.1669, 0.1674, 0.0575], ["Si", 0.3332, 0.5002, 0.0575], ["Si", 0.4998, 0.8335, 0.0575], ["Si", 0.4998, 0.3332, 0.0573], ["Si", 0.6663, 0.6668, 0.0572], ["Si", 0.8328, 0.0, 0.0578], ["Si", 0.6666, 0.1668, 0.0578], ["Si", 0.8329, 0.4999, 0.0576], ["Si", 0.9999, 0.8332, 0.0578], ["Si", 0.0001, 0.3339, 0.0579], ["C", 0.1667, 0.5, 0.0721], ["C", 0.3333, 0.8333, 0.0721], ["C", 0.1667, 1.0, 0.0721], ["C", 0.3333, 0.3333, 0.0721], ["C", 0.5, 0.6667, 0.0721], ["C", 0.5, 0.1667, 0.0721], ["C", 0.6667, 0.5, 0.0721], ["C", 0.8333, 0.8333, 0.0721], ["C", 0.6667, 1.0, 0.0721], ["C", 0.8333, 0.3333, 0.0721], ["C", 0.0, 0.6667, 0.0721], ["C", 0.0, 0.1667, 0.0721], ["Si", 0.1667, 0.5, 0.1156], ["Si", 0.3333, 0.8333, 0.1156], ["Si", 0.1667, 1.0, 0.1156], ["Si", 0.3333, 0.3333, 0.1156], ["Si", 0.5, 0.6667, 0.1156], ["Si", 0.5, 0.1667, 0.1156], ["Si", 0.6667, 0.5, 0.1156], ["Si", 0.8333, 0.8333, 0.1156], ["Si", 0.6667, 1.0, 0.1156], ["Si", 0.8333, 0.3333, 0.1156], ["Si", 0.0, 0.6667, 0.1156], ["Si", 0.0, 0.1667, 0.1156], ["C", 0.1667, 0.6667, 0.1301], ["C", 0.3333, 0.0, 0.1301], ["C", 0.1667, 0.1667, 0.1301], ["C", 0.3333, 0.5, 0.1301], ["C", 0.5, 0.8333, 0.1301], ["C", 0.5, 0.3333, 0.1301], ["C", 0.6667, 0.6667, 0.1301], ["C", 0.8333, 0.0, 0.1301], ["C", 0.6667, 0.1667, 0.1301], ["C", 0.8333, 0.5, 0.1301], ["C", 0.0, 0.8333, 0.1301], ["C", 0.0, 0.3333, 0.1301], ["Si", 0.1667, 0.6667, 0.1734], ["Si", 0.3333, 0.0, 0.1734], ["Si", 0.1667, 0.1667, 0.1734], ["Si", 0.3333, 0.5, 0.1734], ["Si", 0.5, 0.8333, 0.1734], ["Si", 0.5, 0.3333, 0.1734], ["Si", 0.6667, 0.6667, 0.1734], ["Si", 0.8333, 0.0, 0.1734], ["Si", 0.6667, 0.1667, 0.1734], ["Si", 0.8333, 0.5, 0.1734], ["Si", 0.0, 0.8333, 0.1734], ["Si", 0.0, 0.3333, 0.1734], ["C", 1.0, 0.5, 0.1877], ["C", 0.1667, 0.8333, 0.1877], ["C", 0.0, 0.0, 0.1877], ["C", 0.1667, 0.3333, 0.1877], ["C", 0.3333, 0.6667, 0.1877], ["C", 0.3333, 0.1667, 0.1877], ["C", 0.5, 0.5, 0.1877], ["C", 0.6667, 0.8333, 0.1877], ["C", 0.5, 1.0, 0.1877], ["C", 0.6667, 0.3333, 0.1877], ["C", 0.8333, 0.6667, 0.1877], ["C", 0.8333, 0.1667, 0.1877], ["Si", 1.0, 0.5, 0.2312], ["Si", 0.1667, 0.8333, 0.2312], ["Si", 0.0, 0.0, 0.2312], ["Si", 0.1667, 0.3333, 0.2312], ["Si", 0.3333, 0.6667, 0.2312], ["Si", 0.3333, 0.1667, 0.2312], ["Si", 0.5, 0.5, 0.2312], ["Si", 0.6667, 0.8333, 0.2312], ["Si", 0.5, 1.0, 0.2312], ["Si", 0.6667, 0.3333, 0.2312], ["Si", 0.8333, 0.6667, 0.2312], ["Si", 0.8333, 0.1667, 0.2312], ["C", 0.1667, 0.6667, 0.2457], ["C", 0.3333, 0.0, 0.2457], ["C", 0.1667, 0.1667, 0.2457], ["C", 0.3333, 0.5, 0.2457], ["C", 0.5, 0.8333, 0.2457], ["C", 0.5, 0.3333, 0.2457], ["C", 0.6667, 0.6667, 0.2457], ["C", 0.8333, 0.0, 0.2457], ["C", 0.6667, 0.1667, 0.2457], ["C", 0.8333, 0.5, 0.2457], ["C", 0.0, 0.8333, 0.2457], ["C", 0.0, 0.3333, 0.2457], ["H", 0.1667, 0.6667, 0.2702], ["H", 0.3333, 0.0, 0.2702], ["H", 0.1667, 0.1667, 0.2702], ["H", 0.3333, 0.5, 0.2702], ["H", 0.5, 0.8333, 0.2702], ["H", 0.5, 0.3333, 0.2702], ["H", 0.6667, 0.6667, 0.2702], ["H", 0.8333, 0.0, 0.2702], ["H", 0.6667, 0.1667, 0.2702], ["H", 0.8333, 0.5, 0.2702], ["H", 0.0, 0.8333, 0.2702], ["H", 0.0, 0.3333, 0.2702], ["Ti", 0.0335, 0.1928, 0.776], ["Ti", 0.1752, 0.6809, 0.9333], ["O", 0.047, 0.6483, 0.8561], ["O", 0.317, 0.8079, 0.9107], ["O", 0.4852, 0.4932, 0.962], ["O", 0.3042, 0.9218, 0.8351], ["O", 0.1587, 0.5053, 0.9159], ["O", 0.327, 0.6664, 0.668], ["O", 0.9896, 0.9944, 0.9636], ["O", 0.5672, 0.9266, 0.735], ["O", 0.2682, 0.0842, 0.7824], ["Sc", 0.0082, 0.8461, 0.9371], ["O", 0.0186, 0.6841, 0.9145], ["Ti", 0.6284, 0.4139, 0.8112], ["O", 0.9157, 0.0572, 0.8482], ["O", 0.5809, 0.9532, 0.7953], ["Sc", 0.4943, 0.6156, 0.8609], ["O", 0.5046, 0.1752, 0.9106], ["O", 0.555, 0.6827, 0.723], ["O", 0.836, 0.7608, 0.7187], ["O", 0.1569, 0.3466, 0.9621], ["O", 0.7165, 0.8042, 0.7779], ["Ti", 0.83, 0.5804, 0.8563], ["O", 0.0525, 0.7537, 0.7766], ["O", 0.5026, 0.3619, 0.7195], ["O", 0.6667, 0.0167, 0.9137], ["O", 0.6268, 0.252, 0.7768], ["Sc", 0.5123, 0.8203, 0.6921], ["O", 0.8276, 0.3228, 0.917], ["O", 0.3345, 0.6728, 0.9615], ["Sc", 0.5042, 0.1673, 0.6944], ["O", 0.5183, 0.0119, 0.9616], ["O", 0.2185, 0.3265, 0.7625], ["O", 0.9424, 0.4524, 0.7662], ["O", 0.9969, 0.1905, 0.9104], ["O", 0.8304, 0.1852, 0.6661], ["O", 0.2316, 0.1953, 0.7198], ["O", 0.303, 0.3049, 0.9038], ["O", 0.4821, 0.6492, 0.9052], ["Ti", 0.322, 0.3395, 0.6912], ["Sc", 0.1226, 0.2382, 0.8624], ["O", 0.8349, 0.6744, 0.6659], ["O", 0.3477, 0.6838, 0.852], ["Ti", 0.8482, 0.3293, 0.6921], ["O", 0.1371, 0.8221, 0.6673], ["Sc", 0.3838, 0.8003, 0.8127], ["O", 0.3035, 0.4744, 0.7126], ["O", 0.6605, 0.8286, 0.6665], ["O", 0.4017, 0.0843, 0.7356], ["O", 0.1733, 0.6319, 0.7277], ["Sc", 0.1406, 0.867, 0.8683], ["Ti", 0.3264, 0.0985, 0.8242], ["O", 0.499, 0.2464, 0.8327], ["Ti", 0.1117, 0.6235, 0.7686], ["Ti", 0.147, 0.5553, 0.8482], ["O", 0.0558, 0.3792, 0.8616], ["Sc", 0.7743, 0.969, 0.808], ["O", 0.1612, 0.8207, 0.9632], ["O", 0.9739, 0.0053, 0.7816], ["O", 0.8094, 0.4881, 0.7131], ["O", 0.6632, 0.8182, 0.8464], ["Ti", 0.2394, 0.9338, 0.7553], ["O", 0.8447, 0.1798, 0.963], ["O", 0.0042, 0.4896, 0.6668], ["Sc", 0.341, 0.4772, 0.9323], ["O", 0.9998, 0.3496, 0.714], ["Ti", 0.0032, 0.3363, 0.9319], ["O", 0.9269, 0.7964, 0.8536], ["Ti", 0.6452, 0.1658, 0.9317], ["O", 0.7941, 0.438, 0.8282], ["O", 0.9999, 0.9848, 0.6672], ["O", 0.324, 0.1647, 0.9615], ["O", 0.4978, 0.996, 0.6688], ["O", 0.33, 0.427, 0.8405], ["Sc", 0.6737, 0.5763, 0.7003], ["O", 0.6986, 0.2158, 0.7231], ["O", 0.1029, 0.8994, 0.7268], ["O", 0.9987, 0.5028, 0.962], ["O", 0.8586, 0.8726, 0.9089], ["O", 0.6481, 0.5581, 0.8376], ["Ti", 0.3105, 0.4369, 0.7987], ["O", 0.673, 0.3289, 0.962], ["Ti", 0.9968, 0.8401, 0.6896], ["Ti", 0.165, 0.509, 0.6981], ["O", 0.1022, 0.2698, 0.8122], ["O", 0.4453, 0.3816, 0.7862], ["O", 0.3116, 0.8214, 0.7703], ["O", 0.666, 0.8492, 0.9618], ["O", 0.1781, 0.3381, 0.6653], ["Ti", 0.3652, 0.2509, 0.7502], ["O", 0.4244, 0.6379, 0.7883], ["O", 0.5016, 0.4926, 0.6669], ["O", 0.1742, 0.5744, 0.805], ["O", 0.8423, 0.6684, 0.9621], ["O", 0.7404, 0.5472, 0.7724], ["Ti", 0.8328, 0.8888, 0.8679], ["O", 0.1764, 0.9859, 0.9078], ["O", 0.6678, 0.3216, 0.6665], ["O", 0.3526, 0.184, 0.6668], ["Sc", 0.8386, 0.0137, 0.9362], ["Ti", 0.7697, 0.4151, 0.7518], ["Ti", 0.6488, 0.0997, 0.7613], ["O", 0.1918, 0.0823, 0.8507], ["Sc", 0.5013, 0.8256, 0.9302], ["O", 0.7491, 0.5213, 0.892], ["Ti", 0.3295, 0.1619, 0.92], ["Sc", 0.8885, 0.7844, 0.7621], ["O", 0.8299, 0.1438, 0.7747], ["Ti", 0.5527, 0.7642, 0.7579], ["Sc", 0.8215, 0.5036, 0.9331]]}, "definitions": "The barrier for holes is the channel's valence edge less the insulator's, and that for electrons is the insulator's conduction edge less the channel's. By our own rule, the glass's valence edge passes over one filled level for every 20 anions, which in oxides usually puts it 0.2 to 0.7 eV under the highest, and with nitrogen can put it further. Its conduction edge passes over up to as many empty levels that are spread over fewer than ten atoms.", "run_times": ["r²SCAN and HSE06 on the channel's crystal (8 atoms): 8 s on 16 vCPUs (Intel Xeon).", "melt, quench and vibrations of the glass with PET-MAD, 6 runs (112 atoms): 1,436 to 2,249 s each on 4 vCPUs (AMD EPYC, Intel Xeon).", "r²SCAN relaxation of the glass in the DFT code, 6 runs (112 atoms): 162 to 376 s each on 16 vCPUs (AMD EPYC, Intel Xeon).", "levels of the glass in the DFT code, once with HSE06 and twice with dielectric-dependent PBE0, 6 runs (112 atoms): 349 to 673 s each on 16 vCPUs (AMD EPYC, Intel Xeon).", "melt and quench of the insulator on the channel with PET-MAD, 10 runs (278 atoms): 983 to 1,704 s each on 16 vCPUs (AMD EPYC, Intel Xeon).", "r²SCAN relaxation of the stack in the DFT code, 10 runs (374 atoms): 190 to 573 s each on 16 vCPUs (AMD EPYC, Intel Xeon)."]}